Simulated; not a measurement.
{"formula": "NaTl3Be2F8", "space_group": "P-3m1", "property": "refractive index and optical absorption", "method": {"name": "r²SCAN by independent particles, moved to HSE06's gap, without excitons, local fields, phonons or spin–orbit coupling", "program": "dft", "known_error": "In our tests on 54 crystals with direct gaps over 1.2 eV, it missed the refractive index measured below the gap by 3% on average, while Abbe numbers were about a quarter too high, and absorption near the edge was often only half the measured."}, "notes": ["If p, d or f levels of Tl form a band edge, spin–orbit coupling mixes them, which can brighten a weak or forbidden transition, though not one that parity forbids.", "The onsets share the error of HSE06's gap. In our tests on ten halides of Tl or Pb, HSE06 without spin–orbit coupling missed the measured gap by 0.3 eV on average, either way.", "In our tests on five halides of Tl or Pb, HSE06's gap with the coupling was 0.4 to 1.0 eV narrower than the measured one.", "The remaining notes are on the crystal's structure and ground state.", "Without spin–orbit coupling, the gap in r²SCAN of a halide of Tl or Pb is typically about 10% too narrow.", "With spin–orbit coupling a gap in r²SCAN is usually too narrow, so it needn't be nearer the real one than the gap without."], "caution": "Some of these results are doubtful; see the notes after them.", "structure": {"cell": {"a": 5.724, "c": 7.459}, "sites": [["Na", "1a", 0, 0, 0], ["Tl", "1b", 0, 0, 0.5], ["Tl", "2d", "1/3", "2/3", 0.1864], ["Be", "2d", "1/3", "2/3", 0.7388], ["F", "2d", "1/3", "2/3", 0.5344], ["F", "6i", 0.1851, 0.8149, 0.8128]], "relaxed_in": "r²SCAN", "starting_structure": "a calculated one from the Materials Project"}, "values": {"refractive_index_at_long_wavelengths": 1.7, "electronic_permittivity": 2.91, "refractive_index_at_589_nm": 1.73, "refractive_index_at_589_nm_by_polarisation": {"across c": 1.74, "along c": 1.73}, "birefringence_at_long_wavelengths": 0.004, "birefringence_at_589_nm": 0.005, "abbe_number": 34, "onset_of_direct_absorption_at_1_per_μm_eV": 5.38, "onset_above_band_gap_eV": 0.12, "onset_of_direct_absorption_at_10_per_μm_eV": 5.54, "direct_absorption_at_589_nm_per_μm": 0, "efficiency_of_an_ideal_solar_cell_0.5_μm_thick_by_direct_absorption_percent": 0.0}, "ground_state": {"method": "r²SCAN", "program": "dft", "energy_above_hull_meV_per_atom": 0, "magnetic_order": "none"}, "notes_on_the_results": {"notes": ["Every transition is moved up by 0.70 eV, which makes the least direct gap 5.33 eV, as in HSE06. The band gap in HSE06 is 5.26 eV, and without phonons nothing is absorbed between the two.", "The transition across r²SCAN's least direct gap, at L, is forbidden or nearly so: its Kane energy 2|p|²/m is under 0.01 eV. The first transition at that point whose mean Kane energy is 1 eV or more lies 0.07 eV higher.", "Up to 12 eV, the mean ε₂, smoothed by 0.1 eV, has peaks of 4.1 at 7.6 eV, 3.6 at 8.4 eV and 3.5 at 9.5 eV.", "Spin–orbit coupling, which is left out, narrows the least direct gap by 0.21 eV, and may move the onsets by as much."]}, "run_times": {"this_property": ["HSE06 single point with band energies (14 atoms, 36 k-points, bands at 3 k-points): 13 s on 16 vCPUs (AMD EPYC).", "r²SCAN single point with independent-particle optics (14 atoms, 100 k-points, 99 bands, k·p interpolation between the k-points): 61 s on 4 vCPUs (Intel Xeon).", "r²SCAN single point with independent-particle optics (14 atoms, 100 k-points, 1 k-point for the optics, 28 empty bands): 13 s on 4 vCPUs (Intel Xeon).", "Together these used 8.4 vCPU-minutes."]}}